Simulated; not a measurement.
{"formula": "CsGaSnS4", "space_group": "P2_1/m", "property": "relaxed structure and formation energy", "method": {"name": "r²SCAN+rVV10", "program": "dft"}, "notes": ["A learned potential took the relaxation's first steps, and DFT finished it. No distortion of lower symmetry was looked for, except any that an order of spins or orbitals brings, so the crystal may be unstable against one.", "The values with spin–orbit coupling rest on a further run, with no atom moved. All the others leave it out.", "The hull is built from a list of measured and predicted phases of these elements, in the same method. Most of those were relaxed by a learned potential and then loosely by DFT, which in a few left the potential's cell as it was.", "A label such as S1 counts that element's sites, in the structure's order.", "The formation energy is relative to bcc Cs, α-Ga, grey Sn and orthorhombic S₈.", "Our list of phases has no other structure of this formula, so none was compared.", "The gap in r²SCAN+rVV10 is typically 20 to 30% too narrow, by our tests."], "values": {"formation_energy_eV_per_atom": -0.886, "energy_above_hull_meV_per_atom": 71, "cohesive_energy_eV_per_atom": 3.68, "band_gap_eV": 2.22, "gap_is_direct": false, "least_direct_gap_eV": 2.24, "density_g_per_cm3": 3.68, "volume_Å3_per_atom": 29.0, "magnetic_order": "none", "formation_energy_with_spin_orbit_eV_per_atom": -0.885, "band_gap_with_spin_orbit_eV": 2.23, "least_direct_gap_with_spin_orbit_eV": 2.24, "dimensions_of_bonding": 3, "is_polar": false, "nearest_neighbours_Å": {"Ga–S": 2.29, "Sn–S": 2.39, "Cs–S": 3.49}, "neighbours": {"Cs": "11 S at 3.49 to 4.34 Å, 3 Ga (1 at 4.02 and 2 at 4.35 Å) and 1 Sn at 4.10 Å", "Ga": "4 S (3 at 2.29 and 1 at 2.31 Å) [GaS₄ tetrahedron, angles 100 to 117°]", "Sn": "4 S (1 at 2.39, 2 at 2.41 and 1 at 2.43 Å) [SnS₄, with angles of 94, 109 and 125°]", "S1": "1 Ga at 2.31 Å, 1 Sn at 2.43 Å (Ga–S–Sn 82°) and 4 Cs (1 at 3.64, 1 at 3.68 and 2 at 3.70 Å)", "S2": "1 Ga at 2.29 Å, 1 Sn at 2.39 Å (Ga–S–Sn 83°) and 1 Cs at 3.49 Å", "S3": "1 Ga at 2.29 Å, 1 Sn at 2.41 Å (Ga–S–Sn 81°) and 3 Cs (1 at 3.75, 1 at 3.92 and 1 at 4.34 Å)"}, "shortest_distances_of_other_pairs_Å": {"Ga–Sn": 3.06}, "lowest_mixture_of_other_formulas": [{"formula": "CsGaS2", "space_group": "C2/c", "share_of_atoms": 0.571, "formation_energy_eV_per_atom": -1.284, "structure_is_from": "OQMD"}, {"formula": "SnS2", "space_group": "P-3m1", "share_of_atoms": 0.429, "formation_energy_eV_per_atom": -0.521, "structure_is_from": "the Materials Project"}], "energy_above_that_mixture_meV_per_atom": 71}, "measured": ["Measured on CsGaSnS4 (β, cubic, Pa-3): band gap 2.75 eV.", "Measured on CsGaSnS4 (β, cubic, Pa-3): band gap 2.92 eV.", "Measured on CsGaSnS4 (α, orthorhombic): band gap 3.07 eV.", "Measured on CsGaSnS4 (α, orthorhombic): band gap 3.02 eV.", "Measured on CsGaSnS4 (β, cubic): density 3.746 g/cm³ (calculated from X-ray cell).", "Measured on CsGaSnS4 (α, orthorhombic): density 3.699 g/cm³ (calculated from X-ray cell).", "Measured on CsGaSnS4 (β, cubic): density 3.747 g/cm³ (calculated from X-ray cell)."], "structure": {"cell": {"a": 6.171, "b": 7.354, "c": 9.329, "beta": 106.49}, "sites": [["Cs", "2e", 0.2299, 0.25, 0.4031], ["Ga", "2e", 0.6624, 0.25, 0.8163], ["Sn", "2e", 0.1723, 0.25, 0.8302], ["S", "2e", 0.8276, 0.25, 0.6233], ["S", "2e", 0.9773, 0.25, 1.0177], ["S", "4f", 0.4173, 0.0103, 0.7939]], "relaxed_in": "r²SCAN+rVV10", "before_relaxation": {"source": "a calculated one from the Alexandria database", "space_group": "P2_1/m", "cell": {"a": 6.283, "b": 7.938, "c": 9.7, "beta": 105.18}, "sites": [["Cs", "2e", 0.2301, 0.25, 0.382], ["Ga", "2e", 0.6678, 0.25, 0.8026], ["Sn", "2e", 0.1735, 0.25, 0.8094], ["S", "2e", 0.8357, 0.25, 0.6141], ["S", "2e", 0.9789, 0.25, 0.9925], ["S", "4f", 0.4256, 0.027, 0.7866]]}}, "notes_on_the_results": {"notes": ["Through its 4 S, Ga shares edges with 2 Sn. Through its 4 S, Sn shares edges with 2 Ga. That count leaves out Cs.", "No moments survive from a start with parallel spins.", "The band gap is indirect, from the zone-boundary point k = (0, 0, 0.5) to the zone-boundary point k = (0.5, 0, −0.5). The least direct gap lies at Γ. Here k is in the reciprocal axes of the conventional cell."], "on_the_method": {"known_error": "On compounds with a large volume per atom in our tests, it missed measured formation enthalpies by 0.06 eV per atom and volumes by 1.7% on average. Its competing phases and elements may have used any of our builds. Put on one zero, their energies agreed within 0.13 meV per atom in nine of ten, but about one magnetic run in fifty ended in another state."}}, "run_times": {"relaxation_and_ground_state": ["The learned potential PET-MAD, first guess at the structure, which DFT may not use (14 atoms): 12 s on 4 vCPUs (AMD EPYC).", "r²SCAN+rVV10 single point, 2 runs (14 atoms): 14 s (16 k-points) and 34 s (24 k-points, spin-polarised) on 4 vCPUs (Intel Xeon).", "r²SCAN+rVV10 single point (14 atoms, 96 k-points): 11 s on 16 vCPUs (Intel Xeon).", "r²SCAN+rVV10 relaxation (14 atoms, 24 k-points, 8 steps): 13 s on 16 vCPUs (Intel Xeon).", "r²SCAN+rVV10 single point with band energies, 2 runs (14 atoms, 24 k-points): 13 s (bands at 37 k-points) and 21 s (bands at 84 k-points) on 16 vCPUs (Intel Xeon).", "r²SCAN+rVV10 single point with band energies (14 atoms, 24 k-points, bands at 10 k-points): 23 s on 4 vCPUs (Intel Xeon).", "r²SCAN+rVV10+SOC single point with band energies (14 atoms, 16 k-points, bands at 12 k-points): 17 s on 16 vCPUs (Intel Xeon).", "Together these used 26 vCPU-minutes."]}}